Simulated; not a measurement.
{"formula": "Bi7O5F11", "space_group": "C2", "property": "an insulator's quasiparticle gap, as photoemission measures it", "method": {"name": "a repeat of G₀W₀, starting from the crystal as relaxed in r²SCAN", "program": "VASP 6.6.1", "settings": {"start": "r²SCAN"}, "as_run": ["G₀W₀ was repeated only on a coarser k-mesh and with the smaller bases, with no estimate of the repeat's own error. The corrections for finer meshes and for the largest basis are our DFT code's in both results, and are unchecked."], "by_quantity": ["band gap, least direct gap: G₀W₀ from r²SCAN"], "the_first_calculation_in_general": "One step of many-body perturbation theory corrects a starting functional's band edges for screened exchange and correlation. Excitons, phonons and spin–orbit coupling, which usually lower absorption edges, are left out. Started from r²SCAN it averaged 0.1 eV above 24 simple solids' measured gaps, and started from HSE06 0.3, scattering by 0.2. From r²SCAN, shallow filled d levels left gaps too narrow, by 1.4 eV in CuCl and 0.5 in ZnO, probably partly because our basis is incomplete. Our DFT code calculates the quasiparticle levels. Our own scripts extrapolate them in plane waves and k-points, interpolate the corrections onto the crystal's denser bands, and for heavy atoms may estimate spin–orbit coupling from its effect in r²SCAN."}, "caution": "Some of these results are doubtful; see the notes after them.", "structure": {"cell": {"a": 13.547, "b": 5.536, "c": 9.178, "beta": 95.73}, "sites": [["Bi", "2a", 0, 0, 0], ["Bi", "4c", 0.0693, 0.6078, 0.7119], ["Bi", "4c", 0.1251, 0.0232, 0.4206], ["Bi", "4c", 0.193, 0.5953, 0.1392], ["O", "2b", 0, 0.8096, 0.5], ["O", "4c", 0.0573, 0.8233, 0.2257], ["O", "4c", 0.107, 0.7295, 0.9499], ["F", "2b", 0, 0.3037, 0.5], ["F", "4c", 0.0578, 0.3321, 0.2169], ["F", "4c", 0.1418, 0.972, 0.6918], ["F", "4c", 0.179, 0.2434, 0.981], ["F", "4c", 0.1894, 0.6587, 0.4643], ["F", "4c", 0.2439, 0.9671, 0.2419]], "relaxed_in": "r²SCAN", "starting_structure": "a measured one from the Crystallography Open Database"}, "values": {"band_gap_by_G₀W₀_from_r²SCAN_in_eV": 6.02, "least_direct_gap_by_G₀W₀_from_r²SCAN_in_eV": 6.06, "excess_of_the_least_direct_gap_over_the_band_gap_by_G₀W₀_from_r²SCAN_in_eV": 0.03}, "notes_on_the_results": {"notes": ["VASP repeated G₀W₀ from r²SCAN on the ground state's structure, with its own PAW files, on 4 k-points. A band edge lies off that mesh, so the two codes are taken to differ there as they do on it. VASP also repeated the runs that extrapolate the basis, up to a cutoff of 165 eV in the screening, on a coarse mesh. The corrections for finer meshes and higher cutoffs are our DFT code's.", "Band gap by G₀W₀: 6.02 eV with VASP's runs in place of those of our DFT code, against 6.03 from our DFT code alone. The least direct gap is 6.06 eV, against 6.06.", "G₀W₀ was repeated only on a coarser k-mesh and with the smaller bases, with no estimate of the repeat's own error. The corrections for finer meshes and for the largest basis are our DFT code's in both results, and are unchecked."]}, "run_times": {"this_calculation": ["VASP, G₀W₀@r²SCAN quasiparticle energies with their ground state, 2 runs (23 atoms, 4 k-points): 15 min (976 bands, 105 eV screening cutoff) and 35 min (912 bands, 100 eV screening cutoff) on 16 vCPUs (AMD EPYC).", "VASP, G₀W₀@r²SCAN quasiparticle energies with their ground state (23 atoms, 4 k-points, 1,800 bands, 165 eV screening cutoff): 44 min on 60 vCPUs (AMD EPYC).", "Together these used 58 vCPU-hours."]}}